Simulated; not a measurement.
{"property": "binding of a point defect to a dislocation", "host": "CdTe", "host_structure": "zinc-blende", "dislocation": "30° Shockley partial", "burgers_vector": "1/6⟨112⟩, 2.68 Å long", "line": "⟨110⟩", "glide_plane": "{111}", "core": "Cd core", "form": "glide set, unreconstructed", "defect": "Hg in place of Cd", "series": ["Substitutes for Cd, and its vacancy, at the 30° Shockley partial (Cd core) in CdTe, by defect", "Hg in place of Cd at the dislocations of CdTe, by dislocation"], "definition": "The defect's energy in the perfect crystal less that at its best place found at the core, each over the same cell without it, so that a positive value means attraction. The defect is defined by the atoms added and removed, and may take any shape. The main value has the Fermi level at the middle of each method's own gap, and on each side the charge that HSE06 makes stable there, among those found. The cores' own bands keep their filling.", "cell": "A periodic cell of 576 atoms, 18.5 Å long along the line, has two straight dislocations of opposite sign, joined by a ribbon of intrinsic stacking fault. Each lies 22 Å from the nearest other, and the cell was strained to cancel its mean stress, except along the line. The two cores are chemically unlike, and can carry opposite charges, which shifts each one's electrostatic potential. One dislocation takes the defect.", "method": "Plane-wave PAW DFT in our DFT code, at 0 K, with no vibrations or spin–orbit coupling. Every run has a cutoff of 330 eV (the middle of its fade, and below the program's default for many elements), with our DFT code's larger frozen core for Cd and Te, and Gaussian smearing of 0.01 eV. r²SCAN relaxed the structures, at its own lattice. The values in HSE06 and a dielectric-dependent r²SCAN hybrid (13.3% exact exchange, which is 1/ε∞ in r²SCAN) are single points on those. Each supercell's energy follows our DFT code's search for lower electronic states, magnetic ones included. The reference is a perfect supercell of 576 atoms with the same length along the line. Forces are under 0.02 eV/Å, at the k-point (¼, ¼, ¼). Charged cells have Kumagai and Oba's correction, with r²SCAN's static permittivity (a mean of 10.7), and the two cells are aligned by the potential at the atoms farthest from the cores. A charge counts only where our own test finds its carriers bound to the defect, and not spread through the cell or along a core. A carrier that only a hybrid's own relaxation would trap is missed.", "search": "At the core the learned potential PET-MAD made 56 relaxations, from unlike sites and from random leaps. At each charge of the main search another learned potential relaxed 36 starts. DFT relaxed 15 structures: the lowest of those and some sites picked for their strain or bonding, and at other charges its own lowest and some with a bond opened. The perfect crystal was searched likewise, with 4 in DFT.", "known_errors": "This kind of calculation missed its small check against measurements. In Si, r²SCAN binds neutral O 44% and neutral B 90% more strongly than measured, and neutral Au 53% more weakly, though measurements average over sites. A weaker check of sites, mostly against images of nitride alloys, passed with 9 of 10: in eight cases in GaN, AlN and diamond (four from one experiment) r²SCAN puts the solute on the observed side of the core, as its size alone would, and in GaN it picks the dislocation that gathers more Al, but not the one that gathers more Mg. Binding energies in other hosts, and the charge levels, are unchecked. In 15 repeats, a cell with 1.8 times the atoms changed r²SCAN's binding by 0.025 eV (3%) on average, and by up to 0.08 eV (20%) for a charged dopant in GaAs. In 5, a longer line changed it by 0.016 eV (1%) on average. In 29 random cases, two searches from different seeds, one twice as wide and neither with exchanges of atoms, gave main values within 0.05 eV in 25. For a vacancy and an interstitial in SiC they differed by 0.6 and 0.7 eV (19 and 66%). In 6 cases the energy at some charge differed by over 0.1 eV, so the other charges and the levels are less sure. On 67 bindings in 14 semiconductors, r²SCAN in VASP differed by 0.024 eV (2%) on average, and at most by 0.18 eV (43%), for Cu in InP. That leaves out five in which VASP ended in another spin state, and those in which it gave no value. In 58 tests of r²SCAN, PBEsol and RPBE on small cells, these settings gave forces within 0.5% of those at 600 eV with the default cores.", "charge": {"at_the_core": 0, "in_the_perfect_crystal": 0}, "binding_energy_eV": {"r²SCAN": 0.23, "HSE06": 0.21, "dielectric-dependent r²SCAN hybrid": 0.24}, "by_charge": {"+2": {"r²SCAN at the core": "leaves holes in a band", "r²SCAN in the perfect crystal": "leaves holes in a band"}, "0": {"r²SCAN at the core": "3 Te at 2.76–2.77 Å, 0.0 μB", "r²SCAN in the perfect crystal": "4 Te at 2.85 Å, 0.0 μB", "binding_eV": {"r²SCAN": 0.23, "HSE06": 0.21}}, "−1": {"r²SCAN at the core": "3 Te + 1 Cd at 2.87–3.02 Å, 1.0 μB", "r²SCAN in the perfect crystal": "not calculated"}, "−2": {"r²SCAN at the core": "1 Cd + 3 Te at 2.69–3.17 Å, 0.0 μB", "r²SCAN in the perfect crystal": "leaves electrons in a band"}}, "charge_levels": {"about": "Transitions between the charges that count, in eV above the perfect crystal's valence edge, so with no shallow, hydrogen-like ones. HSE06 has only the charges that r²SCAN makes stable, or nearly so, in or near its gap, at the core or in the crystal. The core's are given only within the window in which the clean core stays neutral, as judged by the clean array's bands and by opening or forming a bond to trap two carriers, with like trials of one.", "r²SCAN": {"crystal's_gap": 1.17, "in_the_perfect_crystal": "none found", "window": [0.36, 1.12], "at_the_core": {"0/−2": 0.92}, "binding_eV_with_the_Fermi_level_at_the_window's_ends": [0.23]}, "HSE06": {"crystal's_gap": 1.52, "in_the_perfect_crystal": "none found", "window": [0.38, 1.46], "at_the_core": {"0/−2": 1.27}, "binding_eV_with_the_Fermi_level_at_the_window's_ends": [0.21, 0.6]}}, "by_place": {"about": "r²SCAN's binding at each unlike place that it relaxed, with the charge 0 there and in the perfect crystal.", "columns": ["x from the core's middle (Å)", "y", "the clean site's volume (% over the crystal's)", "nearest atoms", "binding (eV)"], "rows": [[0.0, 0.1, 15.4, "3 Te at 2.76–2.77 Å", 0.23], [-3.8, -0.1, -1.3, "4 Te at 2.80–2.92 Å", 0.01], [-1.4, 3.9, -2.0, "4 Te at 2.78–2.91 Å", 0.01], [-11.4, -11.5, 0.0, "4 Te at 2.85 Å", 0.0, "between the dislocations"]]}, "structures_in_r²SCAN": {"about": "Of the main states. Atoms are given in Å from the guest, with z along the line, and at the core y normal to {111}. The crystal's nearest neighbours are 2.84 Å apart. A Löwdin charge depends on its basis, and suits only a comparison of the two places.", "clean_core": {"period_ang": 4.64, "in_9.27_ang_of_line": {"rings_of_3_4_5_or_7_atoms": {}, "atoms_without_their_four_usual_neighbours": {"Cd bonded to 3 Te": 2}}, "shortest_and_longest_bonds_ang": {"Cd–Te": [2.75, 2.91]}, "least_and_greatest_bond_angle_deg": [93, 125]}, "at_the_core": {"ang_from_the_core's_middle": 0.1, "side": "level with its middle", "clean_site's_Voronoi_volume_percent_over_the_crystal's": 15.4, "clean_site's_neighbours": {"Te": 3}, "nearest_atoms": "3 Te at 2.76–2.77 Å", "ang_off_its_site": 0.01, "host_atoms_that_moved_over_0.3_bonds": 0, "Lowdin_charge_e": 0.93, "moment_added_to_the_cell_muB": 0.0, "atoms": ["Hg 0.00 0.00 0.00", "Te -2.37 -1.26 0.62", "Te 2.37 -1.26 -0.65", "Te 0.03 2.77 0.07", "Cd 3.76 -0.24 1.68", "Cd -3.74 -0.23 -1.72", "Cd -1.37 3.66 -2.24", "Cd 2.73 3.62 -0.24", "Cd -1.37 3.67 2.40", "Cd 0.01 0.00 4.62", "Cd 0.00 0.01 -4.63", "Cd -2.03 -4.13 0.92", "Cd 2.10 -4.14 -0.96", "Cd -3.74 -0.24 2.93", "Cd 3.75 -0.24 -2.97", "Te 2.37 -1.27 3.99", "Te -2.36 -1.26 -4.02"]}, "in_the_perfect_crystal": {"nearest_atoms": "4 Te at 2.85 Å", "ang_off_its_site": 0.0, "host_atoms_that_moved_over_0.3_bonds": 0, "Lowdin_charge_e": 1.0, "moment_added_to_the_cell_muB": 0.0, "relaxation_volume_from_the_cell's_pressure_ang3": 0.5, "atoms": ["Hg 0.00 0.00 0.00", "Te 1.34 -0.95 2.33", "Te 1.34 -0.95 -2.33", "Te 0.00 2.85 0.00", "Te -2.69 -0.95 0.00", "Cd 1.33 -3.79 -2.32", "Cd 4.01 0.00 -2.32", "Cd 1.34 -3.79 2.32", "Cd 4.02 0.00 2.32", "Cd -2.68 -3.78 0.00", "Cd 2.67 3.79 0.00", "Cd -0.01 0.00 4.64", "Cd -0.01 0.00 -4.64", "Cd -1.34 3.79 2.32", "Cd -4.02 0.00 2.32", "Cd -1.34 3.79 -2.32", "Cd -4.02 0.00 -2.32"]}}, "run_times": ["r²SCAN relaxation of the host alone in the dipole's cell, with a search for lower electronic states, in our DFT code (576 atoms): 81 s on one H200.", "a search of a defect's sites and shapes, with the learned potential PET-MAD, 2 runs (576 atoms): 201 to 236 s each on 16 vCPUs (AMD EPYC).", "r²SCAN relaxation of the defect in the dipole's cell, with a search for lower electronic states, in our DFT code, 15 runs (576 atoms): 69 to 416 s each on one H100.", "relaxations with a learned potential, and not DFT, 7 runs (576 atoms): 4 to 8 s each on one shared H100.", "r²SCAN relaxation of the host after the guest has left, in the dipole's cell, with a search for lower electronic states, in our DFT code, 3 runs (576 atoms): 75 to 104 s each on one H100.", "HSE06 single point of the defect in the dipole's cell, with a search for lower electronic states, in our DFT code, 3 runs (576 atoms): 179 to 186 s each on one H100.", "HSE06 single point of the host alone in the dipole's cell, with a search for lower electronic states, in our DFT code (576 atoms): 143 s on one H200.", "r²SCAN relaxation of carriers that the clean core traps, in the dipole's cell, with a search for lower electronic states, in our DFT code, 2 runs (576 atoms): 77 to 381 s each on one H200.", "r²SCAN relaxation of carriers that the clean core traps, in the dipole's cell, with a search for lower electronic states, in our DFT code, 4 runs (576 atoms): 81 to 231 s each on one H100.", "dielectric-dependent r²SCAN hybrid single point of the defect in the dipole's cell, with a search for lower electronic states, in our DFT code (576 atoms): 254 s on one H100.", "dielectric-dependent r²SCAN hybrid single point of the host alone in the dipole's cell, with a search for lower electronic states, in our DFT code (576 atoms): 204 s on one H200.", "r²SCAN relaxation of the host alone in the perfect supercell, with a search for lower electronic states, in our DFT code (576 atoms): 61 s on one H100.", "r²SCAN relaxation of the defect in the perfect supercell, with a search for lower electronic states, in our DFT code, 4 runs (576 atoms): 65 to 92 s each on one H100.", "HSE06 single point of the defect in the perfect supercell, with a search for lower electronic states, in our DFT code (576 atoms): 183 s on one H100.", "HSE06 single point of the host alone in the perfect supercell, with a search for lower electronic states, in our DFT code (576 atoms): 135 s on one H200.", "dielectric-dependent r²SCAN hybrid single point of the defect in the perfect supercell, with a search for lower electronic states, in our DFT code (576 atoms): 255 s on one H100.", "dielectric-dependent r²SCAN hybrid single point of the host alone in the perfect supercell, with a search for lower electronic states, in our DFT code (576 atoms): 201 s on one H200."]}